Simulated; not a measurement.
{"formula": "NaTl2In3I6", "space_group": "C2/m", "property": "electric field gradients and quadrupole couplings", "method": {"name": "r²SCAN+rVV10", "program": "dft", "known_error": "In our tests on 74 crystals, 83 quadrupole couplings of various elements lay typically 10% from the measured ones, and within 25% four times in five, though small ones can be far off."}, "notes": ["The gradients are for atoms at rest. Vzz is the tensor's principal value of largest size. A coupling is the size of eQVzz/h, for the isotope's tabulated quadrupole moment Q (Stone, IAEA, INDC(NDS)-0833, 2021). A site's number counts its element's sites in the structure's order.", "Spin–orbit coupling is left out, which can move the gradients at and beside Tl, In and I. In our tests it moved some heavy elements' by next to nothing, and Bi's in Bi₂Se₃ by over half.", "We haven't compared a gradient at Tl with measurement, so the known error doesn't cover it.", "The remaining notes are on the crystal's structure and ground state.", "Without spin–orbit coupling, the gap in r²SCAN+rVV10 of a halide of Tl or Pb is typically about 10% too narrow.", "With spin–orbit coupling a gap in r²SCAN+rVV10 is usually too narrow, so it needn't be nearer the real one than the gap without."], "caution": "Some of these results are doubtful; see the notes after them.", "values": {"sites": {"Na": {"Vzz_1e21_V_per_m2": -0.8, "asymmetry": 0.25, "isotope": "23Na", "quadrupole_coupling_size_MHz": 2.0, "highest_NQR_line_MHz": 1.01}, "Tl": {"Vzz_1e21_V_per_m2": 7.99, "asymmetry": 0.17}, "In1": {"Vzz_1e21_V_per_m2": -3.94, "asymmetry": 0.06, "isotope": "115In", "quadrupole_coupling_size_MHz": 73.6, "highest_NQR_line_MHz": 12.3}, "In2": {"Vzz_1e21_V_per_m2": -1.13, "asymmetry": 0.99, "isotope": "115In", "quadrupole_coupling_size_MHz": 21.2, "highest_NQR_line_MHz": 3.23}, "I1": {"Vzz_1e21_V_per_m2": -12.3, "asymmetry": 0.14, "Vzz_axis": "towards a neighbouring Na", "isotope": "127I", "quadrupole_coupling_size_MHz": 204, "highest_NQR_line_MHz": 61.0}, "I2": {"Vzz_1e21_V_per_m2": -4.7, "asymmetry": 0.48, "Vzz_axis": "towards a neighbouring In", "isotope": "127I", "quadrupole_coupling_size_MHz": 78.2, "highest_NQR_line_MHz": 22.5}, "I3": {"Vzz_1e21_V_per_m2": 10.1, "asymmetry": 0.26, "Vzz_axis": "along its bonds to In and Tl", "isotope": "127I", "quadrupole_coupling_size_MHz": 169, "highest_NQR_line_MHz": 49.9}}}, "structure": {"cell": {"a": 21.437, "b": 4.956, "c": 9.395, "beta": 113.9}, "sites": [["Na", "2a", 0, 0, 0], ["Tl", "4i", 0.3279, 0, 0.5872], ["In", "2c", 0, 0, 0.5], ["In", "4i", 0.3212, 0, 0.0707], ["I", "4i", 0.1547, 0, 0.1511], ["I", "4i", 0.1696, 0, 0.6679], ["I", "4i", 0.494, 0, 0.2312]], "relaxed_in": "r²SCAN+rVV10", "starting_structure": "a calculated one from the Alexandria database"}, "ground_state": {"method": "r²SCAN+rVV10", "program": "dft", "energy_above_hull_meV_per_atom": 36, "magnetic_order": "none"}, "notes_on_the_results": {"notes": ["By Löwdin's projections, I1's p orbital along the axis of Vzz holds 1.86 electrons, and the two across it 1.72 each on average; I2's p orbital along the axis of Vzz holds 1.75 electrons, and the two across it 1.72 each on average; I3's p orbital along the axis of Vzz holds 1.71 electrons, and the two across it 1.82 each on average. These counts move charge from anions to cations, so they compare only between sites with like neighbours, and to about 0.03 electron. In our tests an imbalance of under 0.2 electron followed the gradient poorly.", "Where the asymmetry is near 1, Vzz's sign and axis say little.", "The remaining notes are on the crystal's structure and ground state.", "The crystal's relaxation moved far from the starting structure."]}, "run_times": {"this_property": ["r²SCAN+rVV10 single point with electric field gradients (12 atoms, 80 k-points): 15 s on 16 vCPUs (Intel Xeon).", "r²SCAN+rVV10 single point (12 atoms, 80 k-points): 18 s on 16 vCPUs (Intel Xeon).", "Together these used 8.8 vCPU-minutes."]}}